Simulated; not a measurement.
{"formula": "Ti3V2B6", "space_group": "Cmmm", "property": "plasma frequency and Fermi velocity", "method": {"name": "r²SCAN", "program": "The DFT code and BoltzTraP2 26.3.1", "known_error": "In our tests on 28 metals, its plasma frequencies missed the measured ones by 13% in the median and were mostly too high, most of all in the magnets Fe and FeSn, at 1.7 and 2.6 times the measured."}, "notes": ["BoltzTraP2 interpolated the bands from 429 irreducible k-points. The sums over the Fermi surface are at 300 K, without spin–orbit coupling. The plasma frequency is Drude's, unscreened. All electrons are taken to have one mean free path λ, which isn't calculated. Correlations that make electrons heavier are left out."], "values": {"plasma_frequency_eV": 4.02, "rms_fermi_velocity_1e5_m_per_s": 3.75, "resistivity_times_mean_free_path_1e-16_ohm_m2": 12.6, "lowest_plasma_frequency_eV": 3.31, "highest_plasma_frequency_eV": 4.86, "resistivity_times_mean_free_path_along_best_axis_1e-16_ohm_m2": 8.68, "resistivity_times_mean_free_path_along_worst_axis_1e-16_ohm_m2": 18.8}, "structure": {"cell": {"a": 3.008, "b": 21.74, "c": 3.162}, "sites": [["Ti", "2a", 0, 0, 0], ["Ti", "4i", 0, 0.3821, 0], ["V", "4j", 0, 0.1966, 0.5], ["B", "4i", 0, 0.2728, 0], ["B", "4j", 0, 0.0833, 0.5], ["B", "4j", 0, 0.4595, 0.5]], "relaxed_in": "r²SCAN", "starting_structure": "a calculated one from the Open Quantum Materials Database"}, "ground_state": {"method": "r²SCAN", "program": "dft", "energy_above_hull_meV_per_atom": 11, "magnetic_order": "none"}, "notes_on_the_results": {"notes": ["The plasma frequency is 4.86 eV along a, 3.73 along c and 3.31 along b, with a root mean square of 4.02. On their own k-mesh, these sums have 0.41 states per eV and atom at the Fermi level.", "The resistivity times λ is 8.68 × 10⁻¹⁶ Ω m² along a, 14.5 along c and 18.8 along b, with a harmonic mean of 12.6."]}, "run_times": {"this_property": ["r²SCAN single point with band energies, 3 runs (11 atoms, 585 k-points): from 8 s (bands at 144 k-points) to 10 s (bands at 429 k-points) on 16 vCPUs (AMD EPYC), summing to 27 s.", "BoltzTraP2, band interpolation and Boltzmann transport, 2 runs (11 atoms, 6 bands): 4 s (144 irreducible k-points) and 4 s (429 irreducible k-points) on 4 vCPUs (AMD EPYC).", "Together these used 7.7 vCPU-minutes."]}}